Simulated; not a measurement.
{"formula": "C13H17BrClNO2", "space_group": "P2_1", "property": "orbital make-up of the electronic states", "method": {"name": "r²SCAN+rVV10, with Löwdin's projections of the states", "program": "our DFT code", "known_error": "In our tests on 61 crystals, our DFT code and VASP agreed within 0.05 eV on a centre and 1 point on a share nine times in ten, but another choice of orbitals often changes a share by 10 to 60% of itself, and typically moves a centre by 0.1 eV, or by 0.3 for an early metal's d and 0.7 for a metal's p."}, "notes": ["Our DFT code projects the states on free atoms' orbitals, made orthogonal by Löwdin's method, and our own script averages over energy, so counts and shares are approximate.", "A shell's centre is the mean energy of the middle 80% of its filled states, over all its element's atoms, and its marks are the means around their 10% and 90% points. Its count includes its share of the bonds, so a formally empty shell has one too.", "What a shell has below the lowest energy that is counted, as in the 2s bands of N, O and F, is left out, so its count can be short.", "Energies are from the valence-band top, and states are counted down to −12 eV. A shell may have gaps between its marks, so its centre is a mean and needn't be a level. Weight in a distant band can pull a mark far out, and the centre too.", "The shares of the highest filled and the lowest empty state are means over any states that are degenerate with them. Those within 0.3 eV can differ, since a flatter band nearby can outweigh that state.", "The rest of the states lies in shells that aren't named, such as most elements' outer s, or in no orbital, as between the atoms.", "These states are calculated without spin–orbit coupling, which would split Br 4p.", "The remaining notes are on the crystal's structure and ground state.", "In a crystal of molecules, the gap in r²SCAN+rVV10 was typically 35 to 45% narrower than by G₀W₀ in our tests."], "values": {"filled_shells": {"C 2p": {"electrons_per_atom": 2.8, "centre_eV": -4.64, "lower_mark_eV": -8.6, "upper_mark_eV": -1.5}, "H 1s": {"electrons_per_atom": 0.7, "centre_eV": -4.87, "lower_mark_eV": -9.4, "upper_mark_eV": -1.9}, "O 2p": {"electrons_per_atom": 4.4, "centre_eV": -3.37, "lower_mark_eV": -8.1, "upper_mark_eV": -0.4}, "N 2p": {"electrons_per_atom": 3.5, "centre_eV": -2.95, "lower_mark_eV": -4.2, "upper_mark_eV": -2.0}, "Br 4p": {"electrons_per_atom": 5.1, "centre_eV": -1.52, "lower_mark_eV": -4.3, "upper_mark_eV": -0.8}, "Cl 3p": {"electrons_per_atom": 5.2, "centre_eV": -2.19, "lower_mark_eV": -5.5, "upper_mark_eV": -1.0}}, "shares_within_0.3_eV_of_the_valence_band_top_percent": {"C 2p": 68, "O 2p": 21, "H 1s": 5, "Br 4p": 3, "Cl 3p": 1, "N 2p": 1, "the rest": 1}, "shares_within_0.3_eV_of_the_conduction_band_bottom_percent": {"C 2p": 57, "Br 4p": 12, "H 1s": 7, "N 2p": 5, "O 2p": 3, "Cl 3p": 1, "the rest": 15}, "shares_of_the_highest_filled_state_percent": {"C 2p": 65, "O 2p": 22, "H 1s": 5, "Br 4p": 4, "Cl 3p": 1, "N 2p": 1, "the rest": 1}, "shares_of_the_lowest_empty_state_percent": {"C 2p": 56, "H 1s": 9, "Br 4p": 9, "N 2p": 7, "O 2p": 3, "Cl 3p": 1, "the rest": 16}}, "structure": {"cell": {"a": 8.766, "b": 4.691, "c": 16.423, "beta": 89.34}, "sites": [["C", "2a", 0.0339, -0.0023, 0.2149], ["C", "2a", 0.04, 0.4307, 0.866], ["C", "2a", 0.0807, 0.7364, 0.6543], ["C", "2a", 0.1037, 0.5946, 0.7363], ["C", "2a", 0.1462, 0.6934, 0.5077], ["C", "2a", 0.1653, 0.6591, 0.8723], ["C", "2a", 0.196, 0.6262, 0.5908], ["C", "2a", 0.322, 0.5625, 0.9013], ["C", "2a", 0.3895, 0.2122, 0.3878], ["C", "2a", 0.4126, 0.3598, 0.8467], ["C", "2a", 0.4383, 0.3822, 0.6951], ["C", "2a", 0.4576, 0.5, 0.7681], ["C", "2a", 0.4655, 0.5387, 0.6162], ["H", "2a", 0.0342, 0.1924, 0.367], ["H", "2a", 0.0394, 0.9328, 0.0826], ["H", "2a", 0.0892, 0.2177, 0.8607], ["H", "2a", 0.0914, 0.9673, 0.6596], ["H", "2a", 0.0946, 0.8203, 0.2422], ["H", "2a", 0.1273, 0.8323, 0.9124], ["H", "2a", 0.1711, 0.3988, 0.727], ["H", "2a", 0.1996, 0.3923, 0.5942], ["H", "2a", 0.2916, 0.0742, 0.3781], ["H", "2a", 0.3484, 0.1648, 0.8346], ["H", "2a", 0.3911, 0.7496, 0.915], ["H", "2a", 0.3775, 0.3124, 0.4474], ["H", "2a", 0.3893, 0.3795, 0.3417], ["H", "2a", 0.3905, 0.1686, 0.6909], ["H", "2a", 0.4647, 0.3849, 0.5659], ["H", "2a", 0.5151, 0.2993, 0.8803], ["H", "2a", 0.5051, 0.7133, 0.7728], ["O", "2a", 0.1831, 0.7769, 0.7914], ["O", "2a", 0.3428, 0.7446, 0.6023], ["N", "2a", 0.1081, 0.7434, 0.4422], ["Br", "2a", 0.289, 0.3891, 0.0102], ["Cl", "2a", 0.1715, 0.2839, 0.2038]], "relaxed_in": "r²SCAN+rVV10", "starting_structure": "a measured one from the Crystallography Open Database"}, "ground_state": {"method": "r²SCAN+rVV10", "program": "our DFT code", "energy_above_hull_meV_per_atom": 264, "magnetic_order": "none"}, "notes_on_the_results": {"notes": ["The remaining notes are on the crystal's structure and ground state.", "Its volume ends 5% smaller than in the measured structure from which it began. The calculation leaves out thermal and zero-point expansion."]}, "run_times": {"this_property": ["Our DFT code, r²SCAN+rVV10 single point with density of states (70 atoms, 54 k-points, 336-point k-mesh for the density of states): 3.1 min on 16 vCPUs (AMD EPYC)."]}}